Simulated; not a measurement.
{"formula": "Sr2ZnTeO6", "space_group": "C2/m", "property": "surface energy and band edges", "of": {"face": "(0 0 1)", "termination": "half a plane of Zn, with O at 0.94 Å beneath it as cut"}, "method": {"name": "r²SCAN on a slab, with HSE06 for the band edges that are marked so", "program": "dft", "known_error": "In our tests on ten faces, ionisation energies were on average 0.4 eV off in HSE06 and 0.8 in r²SCAN, and up to 1.1 and 1.7 too low (MgO), and seven faces' affinities 0.3 and 0.4 eV off on average, and up to 0.9 and 1.2; the surface energy is untested."}, "notes": ["The band edges are the crystal's own, and leave out the face's states in the gap.", "The cut leaves half of one plane on each side, and a face that ends in a whole plane can have very different values.", "The cut breaks 22.0 Sr–O (2.53 to 3.00 Å) and 11.0 Zn–O (2.08 to 2.09 Å) bonds per nm², for the two new faces together.", "The slab is bare and stoichiometric. A learned potential (PET-OMat) chose its cut and starting positions, from which r²SCAN relaxed it, with its middle held. A reconstruction may have been missed.", "The values leave out spin–orbit coupling.", "The remaining notes are on the crystal's structure and ground state.", "The gap of an oxide of Zn, Cd, In or tetravalent Sn in r²SCAN is often half the real one."], "values": {"surface_energy_J_per_m2": 1.09, "ionisation_energy_eV": 5.34, "electron_affinity_eV": 2.92, "ionisation_energy_hse06_eV": 6.06, "electron_affinity_hse06_eV": 2.6, "gap_at_face_eV": 2.24, "filled_surface_states_above_valence_top_eV": 0.18, "tensile_surface_stress_averaged_over_directions_N_per_m": -1.0, "outer_atoms_move_out_from_slab_middle_A": {"Zn": -0.68}}, "structure": {"cell": {"a": 9.711, "b": 5.612, "c": 5.671, "beta": 125.55}, "sites": [["Sr", "4i", 0.2501, 0, 0.7473], ["Zn", "2a", 0, 0, 0], ["Te", "2d", 0, 0.5, 0.5], ["O", "4i", 0.2598, 0, 0.2032], ["O", "8j", 0.03, 0.2588, 0.292]], "relaxed_in": "r²SCAN", "starting_structure": "a calculated one from the Open Quantum Materials Database", "slab": {"atoms": 100, "thickness_A": 23.1, "surface_cell": {"a": 5.61, "b": 9.72, "gamma": 90.0}}}, "ground_state": {"method": "r²SCAN", "program": "dft", "energy_above_hull_meV_per_atom": 6, "magnetic_order": "none"}, "run_times": {"this_property": ["The learned potential PET-OMat, first guess at the structure, which DFT may not use (10 atoms): 9 s on 4 vCPUs (AMD EPYC).", "The learned potential PET-OMat, screening and relaxations of candidate slabs, 3 runs (at most 128 atoms): from 2.2 min (1 face) to 8.5 min (12 faces) on 16 vCPUs, summing to 13 min.", "r²SCAN relaxation in a fixed cell, 5 runs (6 k-points, cell with vacuum): from 27 s (60 atoms, 6 steps) to 51 s (60 atoms, 8 steps) on 16 vCPUs (AMD EPYC), summing to 3.4 min.", "r²SCAN single point, 9 runs: from 8 s (20 atoms, 72 k-points) to 62 s (100 atoms, 12 k-points, cell with vacuum) on 16 vCPUs (AMD EPYC), summing to 4.4 min.", "r²SCAN single point (20 atoms, 72 k-points): 22 s on 4 vCPUs (AMD EPYC).", "r²SCAN single point with band energies, 2 runs (100 atoms, 12 k-points, bands at 22 k-points, cell with vacuum): 1.9 to 2.0 min each on 16 vCPUs (AMD EPYC).", "r²SCAN single point with band energies, 2 runs (10 atoms, bands at 1 k-point): 8 s (4×4×4 k-mesh) and 8 s (60 k-points) on 4 vCPUs (AMD EPYC).", "HSE06 single point with band energies (10 atoms, 4×4×4 k-mesh, bands at 2 k-points): 11 s on 16 vCPUs (AMD EPYC).", "HSE06 single point, 2 runs (60 atoms, 6 k-points, cell with vacuum): 96 s to 1.8 min each on 16 vCPUs (AMD EPYC).", "Together these used 7.7 vCPU-hours.", "These runs were for 3 cuts of its faces together."]}}